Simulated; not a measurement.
{"formula": "KZnMnCl5", "space_group": "C2/c", "property": "refractive index and optical absorption", "method": {"name": "r²SCAN+U+rVV10 by independent particles, moved to HSE06's gap, without excitons, local fields, phonons or spin–orbit coupling", "program": "dft", "known_error": "We have no test on magnets, and in our tests on 54 other crystals with direct gaps over 1.2 eV, it missed the refractive index measured below the gap by 3% on average."}, "notes": ["In a magnet one shift for all transitions is crude, and those within an ion's own shell, which colour many such crystals, are missing.", "The onsets share the error of HSE06's gap. We have no test on such salts of divalent manganese, and in our tests on ten ionic halides without moments, to which it gave 4 to 6 eV, HSE06 was 1.1 to 2.6 eV narrower than the measured band gap.", "The remaining notes are on the crystal's structure and ground state.", "In our tests on five chlorides and bromides, the gap in r²SCAN with a U was up to 1.5 eV too narrow.", "r²SCAN+U+rVV10 can choose the wrong magnetic order, or give one to a crystal that really has none."], "structure": {"cell": {"a": 8.501, "b": 11.373, "c": 9.056, "beta": 112.07}, "sites": [["K", "4e", 0, 0.3467, 0.25], ["Zn", "4e", 0, 0.6856, 0.25], ["Mn", "4a", 0, 0, 0], ["Cl", "4e", 0, 0.0771, 0.25], ["Cl", "8f", 0.1182, 0.2043, 0.6118], ["Cl", "8f", 0.1871, 0.4296, 0.9428]], "relaxed_in": "r²SCAN+U+rVV10 (U = 1.7 eV on Mn)", "starting_structure": "a calculated one from the Alexandria database"}, "values": {"refractive_index_at_long_wavelengths": 1.72, "electronic_permittivity": 2.96, "refractive_index_at_589_nm": 1.75, "refractive_index_at_589_nm_by_polarisation": {"at 9° from a": 1.73, "along b": 1.74, "nearly perpendicular to the ab plane": 1.76}, "birefringence_at_long_wavelengths": 0.027, "birefringence_at_589_nm": 0.03, "abbe_number": 40, "onset_of_direct_absorption_at_1_per_μm_eV": 5.41, "onset_above_band_gap_eV": 0.36, "onset_of_direct_absorption_at_10_per_μm_eV": 5.64, "direct_absorption_at_589_nm_per_μm": 0, "efficiency_of_an_ideal_solar_cell_0.5_μm_thick_by_direct_absorption_percent": 0.0}, "ground_state": {"method": "r²SCAN+U+rVV10", "program": "dft", "energy_above_hull_meV_per_atom": 9, "magnetic_order": "antiferromagnetic"}, "notes_on_the_results": {"notes": ["Every transition is moved up by 0.83 eV, which makes the least direct gap 5.21 eV, as in HSE06. The band gap in HSE06 is 5.05 eV, and without phonons nothing is absorbed between the two.", "The transition across r²SCAN+U+rVV10's least direct gap is forbidden or nearly so: its Kane energy 2|p|²/m is under 0.01 eV. The first transition at that point whose mean Kane energy is 1 eV or more lies 0.72 eV higher.", "The polarisations' onsets lie close together: their spread, from where one reaches 1 per μm to where all do, is 0.06 eV.", "Up to 12 eV, the mean ε₂, smoothed by 0.1 eV, has peaks of 0.50 at 5.6 eV, 2.3 at 6.9 eV and 4.0 at 10.7 eV."]}, "run_times": {"this_property": ["HSE06 single point with band energies (32 atoms, 8 k-points, bands at 4 k-points, spin-polarised): 33 s on 32 vCPUs (AMD EPYC).", "r²SCAN+U+rVV10 single point with independent-particle optics (32 atoms, 48 k-points, 24-point k-mesh for the optics, 309 bands, k·p interpolation between the k-points, spin-polarised): 4.3 min on 16 vCPUs (Intel Xeon).", "r²SCAN+U+rVV10 single point with independent-particle optics (32 atoms, 48 k-points, 1 k-point for the optics, 93 empty bands, spin-polarised): 94 s on 16 vCPUs (Intel Xeon).", "Together these used 1.9 vCPU-hours."]}}